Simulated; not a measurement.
{"formula": "Ag2(HF)2(HF2)F2", "space_group": "C2/c", "property": "relaxed structure and formation energy", "method": {"name": "r²SCAN", "program": "dft", "known_error": "On oxides and halides in our tests, it missed measured formation enthalpies by 0.07 eV per atom and volumes by 1% on average. Its competing phases and elements may have used any of our builds. Put on one zero, their energies agreed within 0.13 meV per atom in nine of ten, but about one magnetic run in fifty ended in another state."}, "notes": ["The hull is built from a list of measured and predicted phases of these elements, in the same method. Most of those were relaxed by a learned potential and then loosely by DFT, which in a few left the potential's cell as it was.", "In our tests the cohesive energies of 22 transition metals missed by 0.4 eV per atom on average, and a compound carries its elements' errors in proportion.", "The formation energy leaves out zero-point energy, which matters with so much hydrogen.", "A label such as H1 counts that element's sites, in the structure's order.", "The formation energy is relative to fcc Ag, H₂ molecules and F₂ molecules.", "Our list of phases has no other structure of this formula, so none was compared.", "r²SCAN can choose the wrong magnetic order, or give one to a crystal that really has none."], "caution": "Some of these results are doubtful; see the notes after them.", "values": {"formation_energy_eV_per_atom": -1.45, "energy_above_hull_meV_per_atom": 43, "cohesive_energy_eV_per_atom": 3.09, "band_gap_eV": 0.34, "gap_is_direct": true, "least_direct_gap_eV": 0.34, "density_g_per_cm3": 3.43, "volume_Å3_per_atom": 14.65, "magnetic_order": "ferromagnetic", "kind_of_order_is_decided_in_this_method": false, "net_moment_μB_per_formula_unit": 1.0, "dimensions_of_bonding": 3, "is_polar": false, "nearest_neighbours_Å": {"H–F": 1.03, "Ag–F": 2.2}, "neighbours": {"Ag": "6 F at 2.20 to 2.58 Å", "H1": "2 F at 1.13 Å (179° apart)", "H2": "2 F at 1.03 and 1.28 Å (176° apart)", "F1": "1 H at 1.13 Å and 2 Ag at 2.22 and 2.47 Å (Ag–F–Ag 104°)", "F2": "1 H at 1.28 Å and 2 Ag at 2.20 and 2.24 Å (Ag–F–Ag 107°)", "F3": "1 H at 1.03 Å and 2 Ag at 2.30 and 2.58 Å (Ag–F–Ag 104°)"}, "shortest_distances_of_other_pairs_Å": {"Ag–Ag": 3.57}, "lowest_mixture_of_other_formulas": [{"formula": "AgH3F4", "space_group": "R-3c", "share_of_atoms": 0.727, "formation_energy_eV_per_atom": -1.554, "structure_is_by_analogy": true}, {"formula": "AgF2", "space_group": "Pbca", "share_of_atoms": 0.273, "formation_energy_eV_per_atom": -1.328, "structure_is_from": "the Materials Project"}], "energy_above_that_mixture_meV_per_atom": 43}, "structure": {"cell": {"a": 10.46, "b": 6.707, "c": 10.281, "beta": 116.65}, "sites": [["Ag", "8f", 0.0685, 0.245, 0.0061], ["H", "4e", 0, 0.5003, 0.25], ["H", "8f", 0.168, 0.0738, 0.7646], ["F", "8f", -0.0157, 0.5016, 0.3523], ["F", "8f", 0.109, 0.0362, 0.628], ["F", "8f", 0.2095, 0.11, 0.8735]], "relaxed_in": "r²SCAN", "before_relaxation": {"source": "a calculated one from the Alexandria database", "space_group": "C2/c", "cell": {"a": 11.209, "b": 6.564, "c": 10.422, "beta": 115.82}, "sites": [["Ag", "8f", 0.0796, 0.2448, 0.0078], ["H", "4e", 0, 0.4827, 0.25], ["H", "8f", 0.1643, 0.0877, 0.7548], ["F", "8f", 0.0097, 0.4819, 0.3642], ["F", "8f", 0.1034, 0.0512, 0.6238], ["F", "8f", 0.2103, 0.1216, 0.8659]]}}, "notes_on_the_results": {"notes": ["DFT reaches this structure both by itself and after a learned potential has taken the relaxation's first steps. No distortion of lower symmetry was looked for, except any that an order of spins or orbitals brings, so the crystal may be unstable against one.", "Through its 6 F, Ag shares edges with 3 Ag.", "The magnetic order is undecided, since the lowest states are too close to rank with confidence.", "The band gap is direct, at the zone-boundary point k = (0.5, 0.5, 0). Both edges of the gap belong to the minority spin. The conduction bands are as low at a point near k = (0.04, 0.46, 0.01), to within 0.01 eV. Here k is in the reciprocal axes of the conventional cell.", "Without a U, the gap in r²SCAN of a compound with moments on an open d shell can be several times too narrow."]}, "run_times": {"relaxation_and_ground_state": ["The learned potential PET-MAD, first guess at the structure, which DFT may not use (22 atoms): 54 s on 4 vCPUs (AMD EPYC).", "r²SCAN single point, 3 runs (22 atoms): from 13 s (48 k-points, light settings) to 20 s (30 k-points, spin-polarised) on 4 vCPUs (Intel Xeon), summing to 52 s.", "r²SCAN single point, 25 runs (spin-polarised): from 5 s (22 atoms, 64 k-points, light settings) to 57 s (22 atoms, 144 k-points) on 16 vCPUs, summing to 6.0 min.", "r²SCAN relaxation, 5 runs (spin-polarised): from 8 s (22 atoms, 30 k-points, 7 steps) to 54 s (44 atoms, 36 k-points, 2 steps) on 16 vCPUs, summing to 2.2 min.", "r²SCAN single point with band energies, 3 runs (22 atoms, 144 k-points, spin-polarised): from 18 s (bands at 55 k-points) to 20 s (bands at 15 k-points) on 16 vCPUs, summing to 57 s.", "Together these used 2.6 vCPU-hours."]}}